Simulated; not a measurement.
{"formula": "COS", "space_group": "R3m", "property": "relaxed structure and formation energy", "method": {"name": "r²SCAN+rVV10", "program": "dft", "known_error": "On crystals of molecules or chains in our tests, it missed measured formation enthalpies by 0.07 eV per atom and volumes by 3% on average."}, "notes": ["A learned potential took the relaxation's first steps, and DFT finished it. No distortion of lower symmetry was looked for, except any that an order of spins or orbitals brings, so the crystal may be unstable against one.", "The hull is built from a list of measured and predicted phases of these elements, in the same method. Most of those were relaxed by a learned potential and then loosely by DFT, which in a few left the potential's cell as it was.", "The cohesive energy is relative to free atoms, and not to free molecules.", "The formation energy is relative to graphite, O₂ molecules and orthorhombic S₈.", "Our list of phases has no other structure of this formula, so none was compared.", "In a crystal of molecules, the gap in r²SCAN+rVV10 was typically 35 to 45% narrower than by G₀W₀ in our tests."], "values": {"formation_energy_eV_per_atom": -0.529, "energy_above_hull_meV_per_atom": 162, "cohesive_energy_eV_per_atom": 5.07, "band_gap_eV": 5.03, "gap_is_direct": false, "least_direct_gap_eV": 5.18, "density_g_per_cm3": 1.64, "volume_Å3_per_atom": 20.27, "magnetic_order": "none", "dimensions_of_bonding": 0, "is_polar": true, "nearest_neighbours_Å": {"C–O": 1.16, "C–S": 1.56}, "neighbours": {"C": "1 O at 1.16 Å and 1 S at 1.56 Å (O–C–S 180°)", "O": "1 C at 1.16 Å", "S": "1 C at 1.56 Å"}, "lowest_mixture_of_other_formulas": [{"formula": "CO2", "space_group": "Pa-3", "share_of_atoms": 0.5, "formation_energy_eV_per_atom": -1.384, "structure_is_from": "the Materials Project"}, {"formula": "S", "share_of_atoms": 0.333}, {"formula": "C", "share_of_atoms": 0.167}], "energy_above_that_mixture_meV_per_atom": 162}, "structure": {"cell": {"a": 6.016, "c": 5.821}, "sites": [["C", "3a", 0, 0, 0], ["O", "3a", 0, 0, 0.1992], ["S", "3a", 0, 0, 0.7324]], "relaxed_in": "r²SCAN+rVV10", "before_relaxation": {"source": "a calculated one from the Materials Project", "space_group": "R3m", "cell": {"a": 6.588, "c": 6.071}, "sites": [["C", "3a", 0, 0, 0], ["O", "3a", 0, 0, 0.1938], ["S", "3a", 0, 0, 0.7433]]}}, "notes_on_the_results": {"notes": ["The strongest bonds, judged by their lengths, form separate COS groups, and the shortest contact between those is O–S at 3.10 Å.", "No moments survive from a start with parallel spins.", "The band gap is indirect, from the zone-boundary point k = (0.5, 0, 0.5) to a point near k = (0.03, 0.17, 0.07). The least direct gap lies at a point near k = (0.46, 0, 0.31). Here k is in the reciprocal axes of the conventional cell."]}, "run_times": {"relaxation_and_ground_state": ["r²SCAN+rVV10 single point (3 atoms, 144 k-points, spin-polarised): 13 s on 4 vCPUs (Intel Xeon).", "r²SCAN+rVV10 relaxation, 3 runs (3 atoms): from 8 s (160 k-points, 2 steps) to 35 s (144 k-points, 11 steps) on 4 vCPUs, summing to 61 s.", "r²SCAN+rVV10 single point with band energies, 2 runs (3 atoms, 160 k-points): 4 s (bands at 125 k-points) and 4 s (bands at 53 k-points) on 4 vCPUs (AMD EPYC).", "Together these used 5.5 vCPU-minutes."]}}